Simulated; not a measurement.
{"formula": "CaPd6Bi2", "space_group": "P-3m1", "property": "relaxed structure and formation energy", "method": {"name": "r²SCAN", "program": "dft", "known_error": "On compounds other than oxides and halides in our tests, it missed measured formation enthalpies by 0.06 eV per atom and volumes by 1.6% on average. Its competing phases and elements may have used any of our builds. Put on one zero, their energies agreed within 0.13 meV per atom in nine of ten, but about one magnetic run in fifty ended in another state."}, "notes": ["The values with spin–orbit coupling rest on a further run, with no atom moved. All the others leave it out. In our tests on four compounds of Pb, formation energies lay 0.12 eV per atom below measured enthalpies on average without the coupling, and 0.03 below with it.", "The hull is built from a list of measured and predicted phases of these elements, in the same method. Most of those were relaxed by a learned potential and then loosely by DFT, which in a few left the potential's cell as it was.", "In our tests the cohesive energies of 22 transition metals missed by 0.4 eV per atom on average, and a compound carries its elements' errors in proportion.", "Without spin–orbit coupling, which lowers free atoms of Tl, Pb, Bi and Po, the cohesive energy is too high.", "The states at the Fermi level are averaged over about 0.1 eV.", "A label such as Pd1 counts that element's sites, in the structure's order.", "The formation energy is relative to fcc Ca, fcc Pd (ferromagnetic in r²SCAN, unlike the real metal; the moments lower that metal by about 10 meV per Pd atom) and rhombohedral Bi.", "Our list of phases has no other structure of this formula, so none was compared."], "values": {"formation_energy_eV_per_atom": -0.365, "energy_above_hull_meV_per_atom": 59, "cohesive_energy_eV_per_atom": 3.84, "band_gap_eV": 0.0, "states_at_fermi_level_per_eV_per_atom": 0.49, "unenhanced_sommerfeld_coefficient_mJ_per_K2_per_mol_of_atoms": 1.15, "density_g_per_cm3": 10.72, "volume_Å3_per_atom": 18.88, "magnetic_order": "none", "formation_energy_with_spin_orbit_eV_per_atom": -0.322, "band_gap_with_spin_orbit_eV": 0.0, "states_at_fermi_level_with_spin_orbit_per_eV_per_atom": 0.49, "dimensions_of_bonding": 3, "is_polar": false, "nearest_neighbours_Å": {"Pd–Bi": 2.67, "Pd–Pd": 2.72, "Ca–Pd": 3.1}, "neighbours": {"Ca": "8 Pd at 3.10 Å and 6 Bi at 3.42 Å", "Pd1": "10 Pd at 2.83 to 3.17 Å, 3 Bi at 2.87 Å and 1 Ca at 3.10 Å", "Pd2": "4 Pd (1 at 2.72 and 3 at 3.11 Å), 3 Bi at 2.75 Å and 3 Ca at 3.10 Å", "Pd3": "1 Bi at 2.67 Å and 10 Pd at 2.72 to 3.17 Å", "Bi": "7 Pd (1 at 2.67, 3 at 2.75 and 3 at 2.87 Å) and 3 Ca at 3.42 Å"}, "lowest_mixture_of_other_formulas": [{"formula": "Ca2Pd9Bi3", "space_group": "Cmcm", "share_of_atoms": 0.707, "formation_energy_eV_per_atom": -0.474, "structure_is_by_analogy": true}, {"formula": "Pd5Bi2", "space_group": "C2/m", "share_of_atoms": 0.212, "formation_energy_eV_per_atom": -0.256, "structure_is_from": "the Materials Project"}, {"formula": "CaPd6Bi", "space_group": "Fm-3m", "share_of_atoms": 0.081, "formation_energy_eV_per_atom": -0.417, "structure_is_from": "our own calculations"}], "energy_above_that_mixture_meV_per_atom": 59}, "structure": {"cell": {"a": 4.659, "c": 9.038}, "sites": [["Ca", "1a", 0, 0, 0], ["Pd", "2c", 0, 0, 0.3433], ["Pd", "2d", "1/3", "2/3", 0.1706], ["Pd", "2d", "1/3", "2/3", 0.4715], ["Bi", "2d", "1/3", "2/3", 0.7663]], "relaxed_in": "r²SCAN", "before_relaxation": {"source": "a calculated one from the Alexandria database", "space_group": "P-3m1", "cell": {"a": 4.727, "c": 8.91}, "sites": [["Ca", "1a", 0, 0, 0], ["Pd", "2c", 0, 0, 0.3404], ["Pd", "2d", "1/3", "2/3", 0.1566], ["Pd", "2d", "1/3", "2/3", 0.4665], ["Bi", "2d", "1/3", "2/3", 0.769]]}}, "notes_on_the_results": {"notes": ["DFT reaches this structure both by itself and after a learned potential has taken the relaxation's first steps. No distortion of lower symmetry was looked for, except any that an order of spins or orbitals brings, so the crystal may be unstable against one.", "No lower state came from starting with parallel spins."]}, "run_times": {"relaxation_and_ground_state": ["The learned potential PET-MAD, first guess at the structure, which DFT may not use (9 atoms): 15 s on 4 vCPUs (AMD EPYC).", "r²SCAN single point, 6 runs (9 atoms): from 7 s (75 k-points, spin-polarised) to 20 s (576 k-points) on 4 vCPUs, summing to 74 s.", "r²SCAN relaxation (9 atoms, 243 k-points, 6 steps): 11 s on 16 vCPUs (AMD EPYC).", "r²SCAN relaxation (9 atoms, 108 k-points, 5 steps): 14 s on 4 vCPUs (AMD EPYC).", "r²SCAN single point with band energies (9 atoms, 375 k-points, bands at 161 k-points): 10 s on 16 vCPUs (AMD EPYC).", "r²SCAN single point with density of states (9 atoms, 196 k-points, 1,568-point k-mesh for the density of states): 9 s on 16 vCPUs (Intel Xeon).", "r²SCAN+SOC single point with density of states (9 atoms, 196 k-points, 1,568-point k-mesh for the density of states): 28 s on 16 vCPUs (AMD EPYC).", "Together these used 22 vCPU-minutes."]}}